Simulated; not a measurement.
{"formula": "Ag2FeF6", "space_group": "C2/m", "property": "magnetic ground state among collinear orders", "method": {"name": "r²SCAN+U (U = 2.5 eV on Fe)", "program": "dft", "known_error": "On oxides and halides with a U in our tests, it told rightly whether a magnet has a net moment or is an antiferromagnet in 158 of 184, missed measured ordered moments by 0.3 μB on average, and gave an order to 10 of 11 that really have none. Its competing phases and elements may have used one too. Put on one zero, their energies agreed within 0.13 meV per atom in nine of ten, but about one magnetic run in fifty ended in another state."}, "notes": ["The moments are spins alone, and a site's is that within a sphere whose radius is about 0.4 of its atom's shortest bond.", "A label such as F1 counts that element's sites, in the structure's order.", "The polarisation is averaged over about 0.1 eV."], "caution": "Some of these results are doubtful; see the notes after them.", "values": {"magnetic_order": "ferrimagnetic", "kind_of_order_is_decided_in_this_method": true, "net_moment_μB_per_formula_unit": 4.0, "magnetisation_T": 0.38, "site_moments_μB": {"Ag": -0.28, "Fe": 4.0, "F1": 0.06}, "spin_polarisation_at_fermi_level_percent": 100, "whole_band_gap_of_the_insulating_spin_eV": 2.82, "list_of_orders": [{"order": "parallel spins on Fe with Ag opposed", "energy_meV_per_magnetic_atom": -72}, {"order": "spins opposed in none of the Fe–Fe pairs at 4.65 Å and all at 5.48 Å", "energy_meV_per_magnetic_atom": -51}, {"order": "spins opposed in all of the Fe–Fe pairs at 4.65 Å and half at 5.48 Å", "energy_meV_per_magnetic_atom": -50}, {"order": "spins opposed in all of the Fe–Fe pairs at 4.65 Å and none at 5.48 Å", "energy_meV_per_magnetic_atom": -36}, {"order": "parallel spins", "energy_meV_per_magnetic_atom": 0}]}, "structure": {"cell": {"a": 5.479, "b": 9.457, "c": 4.752, "beta": 94.23}, "sites": [["Ag", "4g", 0, 0.3438, 0], ["Fe", "2c", 0, 0, 0.5], ["F", "4i", 0.2789, 0, 0.2832], ["F", "8j", 0.1554, 0.1467, 0.7389]], "relaxed_in": "r²SCAN+U (U = 2.5 eV on Fe)", "starting_structure": "a calculated one, made by putting other elements into a structure from the Materials Project or the Crystallography Open Database and relaxing it with the learned potential PET-OMat"}, "ground_state": {"method": "r²SCAN+U", "program": "dft", "energy_above_hull_meV_per_atom": 39}, "notes_on_the_results": {"notes": ["By their coarse meshes of k-points, the list's energies can be several meV off.", "In a separate calculation of its elastic constants at 0 K, a strain lowered the structure's energy, so it came out mechanically unstable. These values are for it undistorted.", "Another structure of this formula, one from OQMD in space group P4_2/mnm, lies 15 meV per atom below the crystal.", "This is the lowest state found from 15 collinear starts. The list's distances and energies, per Fe, are from rougher runs with fewer k-points, on the structure relaxed from parallel spins. With the two compared states relaxed and with the full k-points, the best other state whose large spins aren't parallel lies 16.9 meV per Fe higher. The list leaves out further states, from −23 up.", "The electrons with a U may settle in several states, and this is the lowest that a search found in this cell.", "It is a half-metal, with its gap in the minority spin.", "The crystal comes out as a metal with its U, which suits insulators: a U favours moments, and an order of charges or orbitals that would open a gap can be missed."]}}